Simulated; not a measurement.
{"formula": "Li2Rh3B2", "space_group": "Pbam", "property": "electric field gradients and quadrupole couplings", "method": {"name": "r²SCAN", "program": "dft", "known_error": "In our tests on 74 crystals, 83 quadrupole couplings of various elements lay typically 10% from the measured ones, and within 25% four times in five, though small ones can be far off."}, "notes": ["The gradients are for atoms at rest. Vzz is the tensor's principal value of largest size. A coupling is the size of eQVzz/h, for the isotope's tabulated quadrupole moment Q (Stone, IAEA, INDC(NDS)-0833, 2021). A site's number counts its element's sites in the structure's order."], "caution": "Some of these results are doubtful; see the notes after them.", "values": {"sites": {"Li": {"Vzz_1e21_V_per_m2": 0.14, "asymmetry": 0.53, "isotope": "7Li", "quadrupole_coupling_size_MHz": 0.139, "highest_NQR_line_MHz": 0.072}, "Rh1": {"Vzz_1e21_V_per_m2": 2.08, "asymmetry": 0.06}, "Rh2": {"Vzz_1e21_V_per_m2": 3.5, "asymmetry": 0.02}, "B": {"Vzz_1e21_V_per_m2": -0.15, "asymmetry": 0.95, "Vzz_axis": "at 45° to its shortest bond (to Rh)", "isotope": "11B", "quadrupole_coupling_size_MHz": 0.143, "highest_NQR_line_MHz": 0.082}}}, "structure": {"cell": {"a": 5.753, "b": 9.461, "c": 2.828}, "sites": [["Li", "4g", 0.161, 0.4256, 0], ["Rh", "2b", 0, 0, 0.5], ["Rh", "4h", 0.1664, 0.7216, 0.5], ["B", "4g", 0.0631, 0.1688, 0]], "relaxed_in": "r²SCAN", "starting_structure": "a calculated one from the Materials Project"}, "ground_state": {"method": "r²SCAN", "program": "dft", "energy_above_hull_meV_per_atom": 0, "magnetic_order": "none"}, "notes_on_the_results": {"notes": ["By Löwdin's projections, B's p orbital along the axis of Vzz holds 0.88 electrons, and the two across it 0.84 each on average. These counts move charge from anions to cations, so they compare only between sites with like neighbours, and to about 0.03 electron. In our tests an imbalance of under 0.2 electron followed the gradient poorly.", "At Li, Rh1 and Rh2, a coarser mesh of k-points may change the gradient by up to a quarter, or by 0.04 × 10²¹ V/m² where it is small.", "Where the asymmetry is near 1, Vzz's sign and axis say little."]}, "run_times": {"this_property": ["r²SCAN single point with electric field gradients, 2 runs (14 atoms): 8 s (576 k-points) and 13 s (1,190 k-points) on 16 vCPUs (AMD EPYC).", "r²SCAN single point (14 atoms, 576 k-points): 11 s on 16 vCPUs (AMD EPYC).", "Together these used 8.5 vCPU-minutes."]}}